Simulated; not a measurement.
{"formula": "Zr2Te3", "space_group": "C2/m", "property": "plasma frequency and Fermi velocity", "method": {"name": "r²SCAN+rVV10", "program": "The DFT code and BoltzTraP2 26.3.1", "known_error": "In our tests on 28 metals, its plasma frequencies missed the measured ones by 13% in the median and were mostly too high, most of all in the magnets Fe and FeSn, at 1.7 and 2.6 times the measured."}, "notes": ["BoltzTraP2 interpolated the bands from 4437 irreducible k-points. The sums over the Fermi surface are at 300 K, without spin–orbit coupling. The plasma frequency is Drude's, unscreened. All electrons are taken to have one mean free path λ, which isn't calculated. Correlations that make electrons heavier are left out."], "values": {"plasma_frequency_eV": 1.5, "rms_fermi_velocity_1e5_m_per_s": 2.28, "resistivity_times_mean_free_path_1e-16_ohm_m2": 54.3, "lowest_plasma_frequency_eV": 1.12, "highest_plasma_frequency_eV": 1.72, "resistivity_times_mean_free_path_along_best_axis_1e-16_ohm_m2": 42.4, "resistivity_times_mean_free_path_along_worst_axis_1e-16_ohm_m2": 83.9}, "structure": {"cell": {"a": 15.086, "b": 4.038, "c": 10.991, "beta": 122.64}, "sites": [["Zr", "4i", 0.146, 0, 0.3549], ["Zr", "4i", 0.2484, 0, 0.1443], ["Te", "4i", 0.1011, 0, 0.8301], ["Te", "4i", 0.3679, 0, 0.464], ["Te", "4i", 0.3841, 0, 0.8495]], "relaxed_in": "r²SCAN+rVV10", "starting_structure": "a calculated one from the Alexandria database"}, "ground_state": {"method": "r²SCAN+rVV10", "program": "dft", "energy_above_hull_meV_per_atom": 33, "magnetic_order": "none"}, "notes_on_the_results": {"notes": ["The plasma frequency is 1.72 eV at 5° from c, 1.61 along b and 1.12 at 5° from the normal to the bc plane, with a root mean square of 1.50. On their own k-mesh, these sums have 0.47 states per eV and atom at the Fermi level.", "The resistivity times λ is 42.4 × 10⁻¹⁶ Ω m² at 3° from c, 50.6 along b and 83.9 at 3° from the normal to the bc plane, with a harmonic mean of 54.3.", "The remaining notes are on the crystal's structure and ground state.", "Another structure of this formula, one from the Materials Project in space group R-3, lies 31 meV per atom below the crystal."]}, "run_times": {"this_property": ["r²SCAN+rVV10 single point with band energies, 11 runs (10 atoms, 180 k-points): from 13 s (bands at 85 k-points) to 2.0 min (bands at 1,574 k-points) on 16 vCPUs, summing to 9.2 min.", "BoltzTraP2, band interpolation and Boltzmann transport, 4 runs (10 atoms, 5 bands): from 2 s (85 irreducible k-points) to 11 s (1,574 irreducible k-points) on 4 vCPUs (Intel Xeon), summing to 18 s.", "BoltzTraP2, band interpolation and Boltzmann transport (10 atoms, 5 bands, 4,437 irreducible k-points): 86 s on 32 vCPUs (AMD EPYC).", "Together these used 3.2 vCPU-hours."]}}